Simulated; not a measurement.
{"material": "amorphous In₆₄Hf₁₉Si₁₇ oxide", "nominal_atomic_percent": {"Hf": 7.09, "In": 23.88, "O": 62.69, "Si": 6.34}, "how_its_cells_were_made": "The learned potential PET-MAD-S 1.6 cooled 6 melts of about 100 atoms (starting temperature 3100 to 3600 K) at 68 to 80 K/ps, with its pressure corrected to DFT's, to 45% of their starting temperature, and then to 300 K in a few ps. VASP, in r²SCAN+rVV10 without spin, then relaxed each glass's atoms and volume at 0 K. Springs kept the hot anions from pairing. So fast a quench leaves more disorder than a real glass has, and the composition may really crystallise or unmix.", "cell": "Number 2 of 6. One cell's values scatter about the glass's.", "atoms_in_the_cell": {"Hf": 7, "In": 24, "O": 64, "Si": 7}, "structure": {"method": "A learned potential's quench, last relaxed in r²SCAN+rVV10 by our DFT code.", "cubic_cell_side_angstrom": 10.922, "positions_angstrom": {"Hf": [[6.87, 2.99, 8.22], [8.83, 6.12, 9.86], [3.51, 7.94, 6.22], [8.72, 8.86, 7.91], [1.14, 2.43, 5.31], [2.55, 4.03, 1.75], [0.79, 10.43, 7.01]], "In": [[8.63, 1.18, 5.17], [3.13, 0.46, 2.98], [3.12, 2.59, 7.98], [7.69, 0.25, 1.83], [0.75, 8.11, 9.05], [0.44, 3.9, 9.98], [5.99, 8.78, 0.65], [6.04, 6.45, 7.47], [9.77, 8.76, 0.83], [2.22, 8.93, 1.09], [0.76, 5.76, 7.04], [4.49, 1.13, 10.72], [3.42, 4.9, 4.86], [7.69, 6.01, 2.4], [9.88, 4.74, 4.57], [5.63, 5.23, 10.81], [0.0, 10.51, 3.47], [2.97, 6.0, 9.51], [10.64, 2.68, 2.33], [8.0, 3.02, 0.3], [1.13, 0.71, 10.53], [5.69, 2.74, 2.67], [1.42, 7.69, 3.92], [6.87, 9.0, 4.15]], "O": [[4.34, 0.78, 4.64], [6.05, 9.98, 2.46], [0.26, 6.03, 3.45], [2.95, 3.29, 6.04], [7.94, 9.6, 0.53], [7.98, 1.72, 9.48], [2.08, 6.42, 5.49], [8.6, 2.14, 7.17], [5.1, 10.09, 9.96], [10.67, 8.73, 4.59], [9.38, 6.6, 0.98], [9.45, 4.31, 10.54], [5.28, 4.11, 4.21], [10.04, 2.66, 4.32], [9.87, 6.47, 5.77], [9.66, 4.63, 2.32], [7.23, 4.46, 9.5], [4.73, 6.28, 5.96], [7.86, 6.93, 8.21], [0.47, 7.68, 1.76], [0.22, 10.33, 1.02], [3.67, 4.68, 0.19], [0.97, 5.2, 0.95], [4.18, 7.86, 1.35], [10.65, 8.61, 7.27], [9.1, 1.71, 1.39], [2.77, 1.72, 9.79], [4.78, 8.34, 7.91], [1.22, 1.31, 3.43], [1.91, 9.61, 3.1], [7.76, 5.12, 4.41], [9.57, 8.17, 9.73], [1.25, 10.18, 9.01], [3.66, 5.59, 2.71], [9.56, 10.79, 8.09], [10.64, 5.93, 8.91], [3.55, 7.79, 3.97], [2.26, 7.12, 7.85], [8.82, 10.68, 3.52], [1.94, 4.34, 8.64], [6.28, 1.64, 0.93], [2.09, 7.6, 10.48], [0.19, 3.99, 6.16], [6.61, 4.08, 6.55], [10.63, 1.96, 9.23], [1.87, 3.76, 3.65], [1.12, 2.65, 0.78], [8.54, 7.65, 3.56], [5.97, 7.1, 3.08], [3.79, 2.36, 1.97], [7.19, 2.55, 4.27], [6.82, 0.08, 5.4], [3.1, 10.84, 0.93], [6.91, 6.85, 0.24], [1.69, 1.34, 6.97], [4.84, 0.02, 7.28], [5.12, 9.18, 5.39], [2.19, 9.42, 6.05], [6.7, 4.29, 1.5], [8.26, 8.59, 5.88], [5.15, 2.39, 8.84], [10.67, 0.5, 5.54], [4.89, 5.63, 8.92], [7.0, 9.74, 8.25]], "Si": [[5.41, 9.79, 8.36], [4.37, 7.07, 2.79], [9.4, 7.8, 4.98], [6.72, 4.0, 4.93], [9.28, 1.4, 8.51], [5.23, 10.8, 5.66], [10.76, 6.0, 1.85]]}}, "density": {"method": "The volume that VASP's r²SCAN+rVV10 gave after the learned potential's quench.", "known_error": "It was 4% from the measured density (root mean square) in 45 oxide glasses and dense films.", "g_per_cm3": 6.66}, "thermal_conductivity": {"method": "Calculated by the harmonic theory of Allen and Feldman, in r²SCAN+rVV10 without spin, by our plane-wave PAW DFT code. That relaxed the cell's atoms again at its volume, to 0.003 eV/Å, and found its force constants by perturbation theory, at 500 eV and Γ. They were interpolated to 4×4×4 wavevectors, with the long-ranged forces of the Born charges. A mode's diffusivity sums its couplings to the others by the heat flux, and we gave that sum's delta function a Gaussian's standard deviation of 1.1 meV, which is four spacings of the lower half of the modes. The modes have Bose–Einstein statistics, and the structure is frozen at every temperature. Anharmonicity, the long free paths of sound waves, any electrons' heat and a film's interfaces are left out.", "known_error": "It usually reads low, and it failed its check on films. For about 55 bulk oxide glasses at room temperature, it gave a median 0.8 of the measured value, and 0.65 to 1.1 for eight in ten. About a quarter of those were measured as diffusivities, which we multiplied by our own heat capacities. For 19 oxide and nitride films the median was 0.8 too, but that range was 0.5 to 1.6, and it predicted the changes between one laboratory's films no better than assuming none. In–Zn and In–Ga–Zn oxides read 0.45 to 0.75, and no oxide of Hf or Zr could be checked. Other temperatures are nearly unchecked, and the cold values can be much lower still, as Si₃N₄'s was at 100 K.", "at_300_k_w_per_m_k": 0.741, "along_x_y_and_z_at_300_k_w_per_m_k": [0.749, 0.733, 0.74], "by_temperature_w_per_m_k": {"100 K": 0.409, "150 K": 0.54, "200 K": 0.632, "250 K": 0.696, "300 K": 0.741, "400 K": 0.797, "500 K": 0.829, "600 K": 0.848}}, "dielectric_response": {"method": "Perturbation theory in r²SCAN+rVV10 by our DFT code, on a shifted 2×2×2 mesh, with the ions' part from the harmonic modes at Γ. One soft mode can dominate that part in a cell.", "known_error": "These weren't themselves checked against measurements. In 356 oxide cells both constants were a median 2% above those of a method in VASP, whose static constant erred by about 25% against measured oxides. That one was 1.6 to 1.8 times too high for five of nine films with much La or Zr, and only 0.4 to 0.6 of the four highest measured constants, those of Nb₂O₅, SrTa₂O₆, LaLuO₃ and a bismuth borate.", "electronic_dielectric_constant": 3.98, "static_dielectric_constant": 14.3, "mean_born_charges_e": {"Hf": 4.87, "In": 3.28, "O": -2.14, "Si": 3.4}}, "run_times": ["r²SCAN+rVV10 relaxation, perturbation theory with a field and Allen–Feldman sums in our DFT code (102 atoms): 669 s on 16 vCPUs (AMD EPYC)."]}